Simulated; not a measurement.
{"film": "Mo", "face": "Mo(110)", "precursor": "MoF6", "co_reactants": ["HCOOH"], "about": "A calculated cycle of thermal atomic layer deposition (ALD), in growth on one face of the film itself, so it says nothing of nucleation on another material. Its values are calculated, and use a measurement only where they say so. The precursor and the process may never have been tried, and volatility wasn't calculated. * marks an adsorbed species, (g) a gas and (s) a solid. Formulas show which atoms are joined, and no multiple bonds.", "caveat": "In rev-vdW-DF2's tests of this slab with Cl, CO and an adatom, a finer k-mesh than the energies' moved an energy of adsorption by up to 0.03 eV (1.5%), a wider cell (where the site was the same) by 0.02 eV (0.8%), and more held layers by 0.02 eV (0.9%), where the percentages are of those energies' mean size.", "series": ["Thermal ALD on Mo(110) with HCOOH, in which the metal's precursor changes", "Thermal ALD on Mo(110) from MoF6, in which the co-reactant changes", "Thermal ALD from MoF6 and HCOOH, in which the film or its face changes"], "conditions": "MoF6 at 10 Pa for 2 s, then HCOOH at 100 Pa for 10 s, each followed by 5 s in vacuum.", "method": {"slab": "The slab was cut from the crystal at rev-vdW-DF2's lattice (a = 3.149 Å), and is 6.7 Å thick, with its lowest 50% of atoms held.", "dft": "Plane-wave PAW DFT in our DFT code. Each adsorbed fragment and each step was calculated alone on a slab about 11 to 14 Å wide. Learned potentials proposed poses and paths, and rev-vdW-DF2 gave the structures and the adsorbates' harmonic vibrations. r²SCAN+rVV10, optB88-vdW and RPBE are single points on those. optB88-vdW is close kin to rev-vdW-DF2, so their agreement shows little. RPBE has no dispersion, and can leave a molecule unbound on those structures, which acts as a false barrier to its landing, so its kinetics means little for bulky precursors.", "network": "The steps were listed by rule: the loss of each ligand, the scissions of small fragments, chosen transfers of H and of ligands, and the ways to volatile products. A step outside that list may be faster. A metal complex or silane that any of our cycles doses is taken only in the pose in which it lands, even where a step makes it on the face. Some have a form that is lower by 0.2 to about 2 eV, so such a step can be far too slow. No step here joins C* to C2*, which can matter. ", "rates": "Harmonic transition-state theory, on the adsorbates' own modes less a saddle's lowest, with those under 50 cm⁻¹ raised to that, and ideal gases with their full entropy. There's no tunnelling, and equivalent paths count once. Diffusion and a molecule's landing in its adsorbed state are assumed to have no barrier. An atom joins or leaves a solid, with no barrier, as a bare adatom. On a flat face a lone one usually lies well above the solid, so the last ligand may leave more easily at a real step or island. A metal atom can also do so with one of the face's O, as at a kink, and in a further run with one halogen. Either can give etching, which may or may not be real. Where DFT's layers of a compound film's own elements, or of Al or Zn, gather into islands, atoms also pass straight between those and the solids, which can speed etching as well as growth, though a step's values are a lone adatom's. Other atoms first have to leave theirs.", "simulation": "Our own mean-field rate equations, with 15 sites a nm² and nothing fitted to measurements, ran from the clean face for up to 100 cycles. Residues can go on building up for thousands, so even a growth that isn't marked as still changing may later fall, or stop. By-products never return, one with a metal, Si or B but no C or H leaves no faster than its vapour pressure in that functional allows (where it isn't also a reactant, and the calculated solids and 100 Pa of O2 can make it up; RPBE's is often many powers of ten above the others', and can give false etching), and the face keeps its structure. In a cycle, residues stay on top and block the face, and a solid that their chemical potentials favour is only noted. The precursor was also run by itself, on the steps that all its cycles on this face share, and once more with its metal's carbides, nitrides, oxides and phosphides free to grow and one atomic layer of the film within reach. Any carbon of its own can also become graphite, with no barrier, in a third such run, and in no other. In those three its own O, and its N except on a nitride, are crowded as its other fragments are. No other solid has a surface of its own, so the model can miss the growth of an oxide that ends a real window. The cycles ended sooner only where they repeated exactly, or were very slow to integrate. Any others are marked as still changing if their deposit varied by over 5% plus 0.005 atoms a nm² in the last 30, unless they swing. A swing's mean can depend on the time steps. Bare foreign adatoms that are under 1e-20 a site name no solid, unless the face also holds islands of them, or bare carbon chains.", "crowding": "A fragment's binding weakens as in DFT's layers of it, or of one with the same two or more atoms other than H, and steeply beyond the densest, which a small cell can make too sharp for a large ligand. Any other, and NH3, is raised by the layer's spreading pressure times its van der Waals footprint, and if it's volatile by at most its binding. Any attraction in DFT's layers is left out, unless single atoms gather into islands. A gas with a calculated vapour pressure counts as volatile above 1e-4 Pa, a sharp switch that can itself start or stop the growth. Only this cycle's own layers lend their curves, so another cycle on this face may crowd the same fragment differently. A molecule that may lie on top of the layer takes almost no room, so one that evaporates slowly can pile up past a layer. A metal complex's saddle is raised as its reactants are, and any other by the mean of its two sides. There are no hydrogen bonds between unlike species, so NH3 and H2O are hindered too much. In 5678 of our rev-vdW-DF2 calculations of a fragment or a saddle in a layer of another, made after this rule was chosen, the mean rise was 0.52 eV, and 0.80 eV by this rule, whose mean error was 0.50 eV (77% of the rises' mean size). 40% of those layers were of O, CO, Cl or F, and 75% on pure metals. A full layer can jam, since a step's products need their whole size in it, which can give a false lack of growth. Growth can be very sensitive to those sizes: making one residue 7% smaller cut one cycle's a hundredfold, and giving fragments that differ only in H their own sizes, in place of one, moved some onsets by over 200 K, in several functionals alike. The model also assumes that H crowds only H, that bare metal atoms crowd only each other, that a co-reactant's own O, N, halogen, Si, B, Al or Zn species crowd only each other (but for O beside a halide or oxide precursor), and that all the rest crowd each other. In DFT's layers those groups do crowd each other. The assumption stands in for a real layer's defects and for reactions on top of it, so the groups' amounts can add up to more than a real face holds. One further run has a single group."}, "checks_against_measurements": ["This model missed our pass mark against published processes (70% of each outcome right, and temperatures within 50 K, better than guessing their median and 75% in order). So did an earlier version, whose cases guided its changes. It ran at its own doses, on flat faces, and is fitted to no case, but wasn't built blind to any. Growth counted, self-limited or not, at any temperature that the paper tried, unless one foreign solid stayed favoured. The figures are rev-vdW-DF2's. Its new cases are too few for a pass. Of 6 processes that grew the metal, it grew it in 3, but all of those are just old cases with one more dose. In 6 that grew an oxide or a nitride, it grew no metal, but nothing else either. For 7 precursors, its temperatures of decomposition were a mean 219 K from the published ones (42% of the absolute temperature; +162 K with its sign), or 120 K (23%; +40 K) if their carbon can become graphite, against 85 K for guessing their median. Many of the published ones are only upper bounds, and one is disputed. On the old cases, which are no test of the changes, it grew the metal in 19 of the 24 that did (RPBE in 4, and rev-vdW-DF2 in 2 if every adsorbate crowds every other), and wrongly in 3 of the 11 that didn't. It was off by 78 K (16%; +58 K) in 18 lowest reported temperatures of growth, against 47 K for guessing, and by 267 K (50%; +255 K) in 8 of decomposition, or 126 K (24%; +37 K) with graphite, against 86 K. Temperatures outside 50 to 650 °C count as those ends, and without graphite 9 of the 15 precursors didn't decompose below 650 °C. Most of the processes that grew the metal burn the ligands of Ru, Rh or Ir, and none confirms the model's growth from a chloride, or of a silicide or an aluminide.", "Against the tabulated enthalpies of 26 whole reactions of 12 precursors (halides, carbonyls and RuO₄), for each molecule of precursor, the mean absolute error was 1.57 eV (47% of the mean size) in rev-vdW-DF2, 1.59 (47%) in r²SCAN+rVV10, 1.94 (57%) in optB88-vdW and 1.76 (52%) in RPBE. Every one was too far uphill in every method, so the methods' spread doesn't show this error. VASP repeated three of them in all but RPBE, and was a further 0.05 to 0.36 eV uphill (2% to 13% of the error). In rev-vdW-DF2, 93 differences between them of over 0.3 eV (5.1 on average) were 15% off, and 95% had the right sign. So rev-vdW-DF2 missed our pass mark (0.5 eV and 15%). For 3 that burn two precursors' ligands, the mean absolute error was 5.53 eV (8.9% of the mean size) in rev-vdW-DF2, 4.46 (7.1%) in r²SCAN+rVV10, 5.67 (9.1%) in optB88-vdW and 4.88 (7.8%) in RPBE. So rev-vdW-DF2 missed our pass mark (the same).", "Against 15 barriers of small molecules on Ru, Rh, Ir and NiAl, derived from measurements (three are those of functionals that match molecular beams, one of them RPBE), the mean absolute error was 0.41 eV (46% of the mean size) in rev-vdW-DF2, 0.50 (55%) in r²SCAN+rVV10, 0.35 (39%) in optB88-vdW and 0.16 (18%) in RPBE. On average rev-vdW-DF2 put the 7 from the gas 0.56 eV (77%) too low, the 5 splittings on the surface 0.29 eV (31%) too low and the 3 recombinations 0.28 eV (22%) too high. In rev-vdW-DF2, 29 differences between them of over 0.2 eV (0.87 on average) were 58% off, and 86% had the right sign. So rev-vdW-DF2 missed our pass mark (0.2 eV and 25%, with differences under 50% off and 85% right in sign). RPBE met it. Trends between faces are barely tested. No measured case had a halogen, a precursor or a large ligand, or was on Mo or a silicide.", "Against 9 binding energies of H, O and small molecules on Ru, Rh and Ir, derived from measurements, the mean absolute error was 0.33 eV (29% of the mean size) in rev-vdW-DF2, 0.49 (43%) in r²SCAN+rVV10, 0.33 (29%) in optB88-vdW and 0.29 (25%) in RPBE. In rev-vdW-DF2, all of them were too strong. RPBE's error is mostly that of NH₃ and two alkanes, which it binds too weakly or not at all. In rev-vdW-DF2, 7 differences between them of over 0.2 eV (0.61 on average) were 25% off, and 100% had the right sign. So rev-vdW-DF2 missed our pass mark (0.2 eV and 25%, with differences under 50% off and 85% right in sign). Trends between faces are barely tested. No measured case had a halogen, a precursor or a large ligand, or was on Mo or a compound."], "this_network": {"fragments": 53, "steps": {"with a saddle": 86, "with an estimated top": 2, "dropped, since a fragment of theirs falls apart by itself": 1, "left out for want of a value": 1}, "layers": 12, "left_out": ["MoF6* + H* → MoF5* + HF*"]}, "how_steps_are_given": "Each functional's list is the reaction energy and the barrier (electronic, in eV), and log10 of the rate constant per second at 200, 300 and 400 °C. All are for the bare face, and count from reactants that lie apart, so crowding changes them. A rate is the constant times each reactant's coverage, and a landing's is for one site at its dose's pressure. The bonds and the prefactor are rev-vdW-DF2's, and the prefactor goes with the electronic barrier at 300 °C. The lists of fastest steps rank only scissions, chosen transfers and desorption, and not additions or most other reverse steps, which may be faster.", "cycle": {"simulation": "rev-vdW-DF2's at 400 °C", "outcome": "no growth of Mo, with solid MoO2 favoured", "route": "A closed route for one unit of film, which doesn't run at any useful rate. It's pieced together from the commonest steps in any of that simulation's cycles, with a preference for taking up a co-reactant and for ordinary by-products.", "net": {"reaction": "MoF6(g) + 3 HCOOH(g) → Mo(s) + 3 CO2(g) + 6 HF(g)", "electronic energy, and free energy at 200, 300 and 400 °C with each gas at 1 bar, in eV": {"rev-vdW-DF2": [1.48, -1.86, -2.51, -3.17], "r²SCAN+rVV10": [1.75, -1.59, -2.24, -2.9], "optB88-vdW": [1.77, -1.57, -2.22, -2.88], "RPBE": [0.79, -2.56, -3.21, -3.87]}, "agreement": "The functionals agree on the sign at 300 °C, where they differ by up to 0.99 eV, or 39% of its mean size.", "by_other_methods": {"about": "Enthalpy at 298 K, partly from measurement. The gases and the solid's free atoms are in each method, in Gaussians, with rev-vdW-DF2's vibrations. The atoms condense by their elements' measured enthalpies of sublimation (CRC Handbook, 2000), and a compound forms from its elements in rev-vdW-DF2. It has no spin–orbit coupling, whose lowering of a heavy atom would put deposition further downhill. No rate or simulation uses it. Against the tabulated enthalpies of 12 reductions of gaseous halides and oxides by H₂, the mean absolute error was 0.46 eV (20% of the mean size) in ωB97M-V, 0.55 (23%) in ωB97M(2) and 0.35 (15%) in CCSD(T). So ωB97M-V missed our pass mark (0.5 eV and 15%). On the 26 reactions by which the slabs' methods were checked, the mean absolute error was 0.72 eV (21% of the mean size) in ωB97M-V, 0.85 (25%) in ωB97M(2) and 0.32 (9.4%) in CCSD(T). On the 3 that burn ligands, the mean absolute error was 1.68 eV (2.7% of the mean size) in ωB97M-V, 1.68 (2.7%) in ωB97M(2) and 0.32 (2.1%) in CCSD(T) (on the 1 that gave a value). No scored case had Rh or Ir.", "enthalpy_at_25_°C_eV": {"CCSD(T)": -1.46, "ωB97M-V": -0.84, "ωB97M(2)": -0.66}}}, "doses": [{"dose": "MoF6", "sum": "MoF6(g) → Mo(s) + 6 F*", "steps": [{"step": "MoF6(g) → MoF6*", "rev-vdW-DF2": [-2.59, 0.0, 3.7, 3.7, 3.7], "r²SCAN+rVV10": [-3.37, 0.0, 3.7, 3.7, 3.7], "optB88-vdW": [-2.81, 0.0, 3.7, 3.7, 3.7], "RPBE": [-1.46, 0.0, 3.7, 3.7, 3.7]}, {"step": "MoF6* → MoF5* + F*", "rev-vdW-DF2": [-1.88, 6.2, 7.4, 8.3], "r²SCAN+rVV10": [-1.93, 0.56, 7.2, 8.2, 9.0], "optB88-vdW": [-1.82, 0.61, 6.7, 7.8, 8.6], "RPBE": [-1.62, 0.3, 10.0, 10.5, 10.9], "bonds_at_the_saddle": "Mo–F 3.35 Å", "log10_prefactor": 13.1}, {"step": "MoF5* → MoF4* + F*, with no saddle by assumption", "note": "Many starts of MoF5* fell apart as they relaxed on the learned potential PET-MAD, so the simulation lets it split and rejoin with no saddle, beside any path that has one. DFT didn't test that.", "reaction_energy_eV": {"rev-vdW-DF2": -0.63, "r²SCAN+rVV10": -0.6, "optB88-vdW": -0.64, "RPBE": -0.44}}, {"step": "MoF4* → MoF3* + F*", "rev-vdW-DF2": [-0.1, 0.51, 7.5, 8.5, 9.1], "r²SCAN+rVV10": [-0.07, 0.53, 7.3, 8.3, 9.0], "optB88-vdW": [-0.1, 0.49, 7.7, 8.6, 9.3], "RPBE": [-0.23, 0.56, 7.0, 8.0, 8.7], "bonds_at_the_saddle": "Mo–F 2.97 Å", "log10_prefactor": 12.9}, {"step": "MoF3* → MoF2* + F*", "rev-vdW-DF2": [-0.44, 0.35, 9.0, 9.7, 10.1], "r²SCAN+rVV10": [-0.51, 0.34, 9.2, 9.8, 10.2], "optB88-vdW": [-0.47, 0.33, 9.2, 9.8, 10.3], "RPBE": [-0.25, 0.53, 7.1, 8.1, 8.8], "bonds_at_the_saddle": "Mo–F 2.26 Å", "log10_prefactor": 12.8}, {"step": "MoF2* → MoF* + F*", "rev-vdW-DF2": [0.3, 0.93, 4.0, 5.7, 6.9], "r²SCAN+rVV10": [0.25, 0.94, 3.9, 5.6, 6.8], "optB88-vdW": [0.3, 0.93, 4.0, 5.7, 7.0], "RPBE": [0.15, 0.79, 5.5, 6.9, 8.0], "bonds_at_the_saddle": "Mo–F 2.29 Å", "log10_prefactor": 13.9}, {"step": "MoF* → Mo* + F*", "rev-vdW-DF2": [0.16, 0.58, 6.5, 7.6, 8.3], "r²SCAN+rVV10": [0.12, 0.62, 6.1, 7.2, 8.0], "optB88-vdW": [0.13, 0.55, 6.8, 7.8, 8.5], "RPBE": [0.41, 0.72, 5.0, 6.3, 7.3], "bonds_at_the_saddle": "Mo–F 2.80 Å", "log10_prefactor": 12.7}, {"step": "Mo* → Mo(s)", "reaction_energy_eV": {"rev-vdW-DF2": -1.12, "r²SCAN+rVV10": -1.18, "optB88-vdW": -1.03, "RPBE": -0.99}}]}, {"dose": "HCOOH", "sum": "3 HCOOH(g) + 6 F* → 3 CO2(g) + 6 HF(g)", "steps": [{"step": "HCOOH(g) → HCOOH*", "times": "3", "rev-vdW-DF2": [-1.69, 0.0, 5.1, 5.0, 5.0], "r²SCAN+rVV10": [-1.93, 0.0, 5.1, 5.0, 5.0], "optB88-vdW": [-1.72, 0.0, 5.1, 5.0, 5.0], "RPBE": [-0.67, 0.0, 5.1, 5.0, 5.0]}, {"step": "HCOOH* + F* → HCOO* + HF*", "times": "3", "rev-vdW-DF2": [0.54, 0.54, 9.1, 10.2, 10.9], "r²SCAN+rVV10": [0.64, 0.64, 8.1, 9.3, 10.1], "optB88-vdW": [0.62, 0.62, 8.3, 9.5, 10.3], "RPBE": [0.4, 0.4, 9.8, 10.3, 10.6], "bonds_at_the_saddle": "O–H 1.21 Å, H–F 1.17 Å", "log10_prefactor": 14.9}, {"step": "HCOO* → CO2* + H*", "times": "3", "rev-vdW-DF2": [-0.12, 0.64, 7.9, 8.9, 9.6], "r²SCAN+rVV10": [-0.16, 0.66, 7.7, 8.7, 9.4], "optB88-vdW": [-0.09, 0.68, 7.5, 8.5, 9.3], "RPBE": [-0.12, 0.57, 8.7, 9.5, 10.1], "bonds_at_the_saddle": "C–H 1.59 Å", "log10_prefactor": 14.5}, {"step": "CO2* → CO2(g)", "times": "3", "rev-vdW-DF2": [1.55, 1.55, 0.1, 3.0, 5.0], "r²SCAN+rVV10": [1.77, 1.77, -2.2, 1.0, 3.3], "optB88-vdW": [1.54, 1.54, 0.2, 3.1, 5.1], "RPBE": [0.58, 0.58, 10.5, 11.6, 12.3], "log10_prefactor": 16.7}, {"step": "HF* → HF(g)", "times": "6", "rev-vdW-DF2": [0.32, 0.32, 10.9, 11.4, 11.7], "r²SCAN+rVV10": [0.41, 0.41, 9.9, 10.6, 11.0], "optB88-vdW": [0.32, 0.32, 10.8, 11.3, 11.6], "RPBE": [0.05, 0.05, 13.0, 13.1, 13.1], "log10_prefactor": 14.2}, {"step": "OH* + F* → HF* + O*", "times": "3", "rev-vdW-DF2": [0.56, 0.56, 8.2, 9.0, 9.6], "r²SCAN+rVV10": [0.71, 0.71, 6.9, 7.9, 8.7], "optB88-vdW": [0.62, 0.62, 7.7, 8.6, 9.2], "RPBE": [0.35, 0.44, 9.2, 9.9, 10.3], "bonds_at_the_saddle": "F–H 1.14 Å, H–O 1.24 Å", "log10_prefactor": 13.9}, {"step": "H* + O* → OH*", "times": "3", "rev-vdW-DF2": [1.12, 1.76, -4.9, -1.6, 0.7], "r²SCAN+rVV10": [1.17, 1.86, -5.9, -2.5, 0.0], "optB88-vdW": [1.12, 1.82, -5.4, -2.1, 0.3], "RPBE": [1.11, 1.74, -4.6, -1.4, 0.8], "bonds_at_the_saddle": "O–H 1.16 Å", "log10_prefactor": 13.9}]}]}, "competing_reactions": {"fastest_steps_of_each_reactant_and_ligand": {"MoF6*": [{"step": "MoF6* → MoF5* + F*", "values": "as above"}, {"step": "MoF6* → MoF6(g)", "rev-vdW-DF2": [2.59, 2.59, -11.7, -7.1, -3.8], "r²SCAN+rVV10": [3.37, 3.37, -20.0, -13.9, -9.7], "optB88-vdW": [2.81, 2.81, -14.0, -8.9, -5.4], "RPBE": [1.46, 1.46, 0.3, 2.9, 4.6], "log10_prefactor": 15.7}], "HCOOH*": [{"step": "HCOOH* → HCO* + OH*", "rev-vdW-DF2": [-1.5, 0.25, 11.0, 11.5, 11.7], "r²SCAN+rVV10": [-1.63, 0.28, 10.7, 11.2, 11.5], "optB88-vdW": [-1.49, 0.22, 11.3, 11.7, 12.0], "RPBE": [-1.39, 0.21, 11.4, 11.8, 12.0], "bonds_at_the_saddle": "C–O 1.89 Å", "log10_prefactor": 13.7}, {"step": "HCOOH* → COOH* + H*", "rev-vdW-DF2": [-0.42, 0.42, 10.2, 10.8, 11.2], "r²SCAN+rVV10": [-0.53, 0.41, 10.3, 10.9, 11.3], "optB88-vdW": [-0.34, 0.49, 9.4, 10.1, 10.7], "RPBE": [-0.51, 0.29, 11.6, 12.0, 12.2], "bonds_at_the_saddle": "C–H 1.40 Å", "log10_prefactor": 14.5}, {"step": "HCOOH* + F* → HCOO* + HF*", "values": "as above"}, {"step": "HCOOH* → HCOOH(g)", "rev-vdW-DF2": [1.69, 1.69, 0.1, 3.2, 5.3], "r²SCAN+rVV10": [1.93, 1.93, -2.5, 1.0, 3.5], "optB88-vdW": [1.72, 1.72, -0.2, 2.9, 5.0], "RPBE": [0.67, 0.67, 11.0, 12.1, 12.9], "log10_prefactor": 18.0}]}, "the_precursor_alone": {"about": "One dose and purge of the precursor on the clean face at 400 °C, in rev-vdW-DF2's simulation.", "gases_given_off_less_taken_up_per_nm2": {"MoF6(g)": -2.5, "MoF5(g)": 0.13, "MoF4(g)": 0.0062}, "left_on_each_nm2": {"F*": 14}, "one_of_its_routes": "MoF6(g) → Mo(s) + 6 F*", "steps": [{"step": "MoF6(g) → MoF6*", "values": "as above"}, {"step": "MoF6* → MoF5* + F*", "values": "as above"}, {"step": "MoF5* → MoF4* + F*, with no saddle by assumption", "values": "as above"}, {"step": "MoF4* → MoF3* + F*", "values": "as above"}, {"step": "MoF3* → MoF2* + F*", "values": "as above"}, {"step": "MoF2* → MoF* + F*", "values": "as above"}, {"step": "MoF* → Mo* + F*", "values": "as above"}, {"step": "Mo* → Mo(s)", "values": "as above"}]}, "by_thermodynamics": {"about": "Each reactant's most favourable overall reaction by itself or with the film, whatever its rate, among the calculated solids and this network's gases, by rev-vdW-DF2's free energy at 300 °C.", "MoF6": "none", "HCOOH": {"reaction": "3 Mo(s) + HCOOH(g) → Mo2C(s) + MoO2(s) + H2(g)", "electronic energy, and free energy at 200, 300 and 400 °C with each gas at 1 bar, in eV": {"rev-vdW-DF2": [-2.92, -2.76, -2.68, -2.61], "r²SCAN+rVV10": [-3.05, -2.89, -2.81, -2.74], "optB88-vdW": [-3.18, -3.03, -2.95, -2.87], "RPBE": [-1.71, -1.56, -1.48, -1.4]}, "agreement": "The functionals agree on the sign at 300 °C, where they differ by up to 1.47 eV, or 59% of its mean size."}}, "decomposition_in_the_gas": {"method": "Single points in Gaussian bases in our DFT code, on PBE0-D3(BJ) structures, for the single steps that a search with the learned potential OrbMol-v2 found likeliest. Saddles have transition-state theory's rates, and bonds that break without one a ceiling, from rejoining at every collision. The rates are for 10 Pa of the vapour in 100 Pa of N2, and are forward ones alone, so less is lost where the products rejoin. Surfaces, chains and routes of several steps aren't counted, and can be far faster. Against 5 measured rates of silanes' and aluminium alkyls' eliminations at high pressure, the rates were off by a mean factor of 18.1 in ωB97M-V, 19.8 in PBE0-D3(BJ) and 86.0 in r²SCAN-D4. As free-energy barriers, in ωB97M-V, 8 differences between them of over 0.2 eV (0.68 on average) were 29% off, and 100% had the right sign. So ωB97M-V missed our pass mark (tenfold, with differences under 50% off and 85% right in sign). No transition metal's rate was checked, nor the slowing at low pressure. These rates aren't in the simulation.", "MoF6": {"fastest_at_400_°C": "MoF6 → MoF5 + F", "log10 of a ceiling on the calculated channels' forward rate per second at 200, 300 and 400 °C": {"ωB97M-V": [-19.4, -12.8, -8.2], "PBE0-D3(BJ)": [-20.0, -13.2, -8.6], "r²SCAN-D4": [-26.0, -18.2, -12.8], "ωB97M(2)": [-21.4, -14.5, -9.6], "CCSD(T)": [-19.9, -13.2, -8.6]}}, "HCOOH": {"fastest_at_400_°C": "HCOOH → H2O + CO", "log10 of the calculated channels' forward rate per second at 200, 300 and 400 °C": {"ωB97M-V": [-18.4, -13.1, -9.4], "PBE0-D3(BJ)": [-18.0, -12.8, -9.1], "r²SCAN-D4": [-16.7, -11.7, -8.2], "ωB97M(2)": [-18.3, -13.0, -9.3], "CCSD(T)": [-18.4, -13.1, -9.3]}}}}, "simulated_growth": {"about": "Simulated every 25 °C. Growth is the metal's atoms a nm² in the last cycle, and counts from 0.15. It's unlimited, as in chemical vapour deposition, if it's over 30 or if a dose of the precursor by itself still deposits over a quarter as much after 200 to 1,900 s of it, on the shared steps, which lack any traps or routes that this cycle's add. That deposit may then still be changing, by tenfold or more. What one reactant deposits otherwise is named at about that share, and etching is a net loss of the metal. Such rates assume an endless supply of gas. Self-limited growth needn't be saturated, since the cycle may clear the residues that stop a reactant by itself. A window is where growth is self-limited, the metal's share of the deposit is within 9 at.% of the film's, the precursor doesn't go on depositing with its residues, and no foreign solid is named. One is named only if it's favoured at the end of every dose (in unlimited growth, of the precursor's), among the elements and the incomplete set of compounds, nearly all binary, that were calculated. The face also has to hold over one atom a nm² of each of its foreign elements, even if only in whole ligands, so a solid may be favoured within a window too. Of several, the one that gains most for each of its atoms is named, though another may be more stable. All four functionals put every checked deposition from a halide, a carbonyl or RuO4 too far uphill, by about half of its enthalpy's mean size, so a lack of growth, or etching, may be false even where they agree.", "doubt": "Near or below the simulated amounts of O*, DFT's layers rebuild the face or react, so their saturation is unsure, and a real face may go on reacting.", "rev-vdW-DF2": {"outcomes": {"50 to 75 °C": "no growth of Mo", "100 to 650 °C": "no growth of Mo, with solid MoO2 favoured"}, "°C": [100, 150, 200, 250, 300, 350, 400], "Mo in a cycle": [0, 0, 0, 0, 0, 0, 0], "Mo from the precursor alone": [0, 0, 0, 0, 0, 0, 0], "at_400_°C_where_the_cycles_give_no_growth": {"left_on_each_nm2": {"O*": 14}}}, "r²SCAN+rVV10": {"outcomes": {"50 to 650 °C": "no growth of Mo, with solid MoO2 favoured"}, "°C": [100, 150, 200, 250, 300, 350, 400], "Mo in a cycle": [0, 0, 0, 0, 0, 0, 0], "Mo from the precursor alone": [0, 0, 0, 0, 0, 0, 0], "at_400_°C_where_the_cycles_give_no_growth": {"left_on_each_nm2": {"O*": 14}}}, "optB88-vdW": {"outcomes": {"50 °C": "no growth of Mo, with solid MoO2 favoured", "75 °C": "no growth of Mo", "100 to 650 °C": "no growth of Mo, with solid MoO2 favoured"}, "°C": [100, 150, 200, 250, 300, 350, 400], "Mo in a cycle": [0, 0, 0, 0, 0, 0, 0], "Mo from the precursor alone": [0, 0, 0, 0, 0, 0, 0], "at_400_°C_where_the_cycles_give_no_growth": {"left_on_each_nm2": {"O*": 14}}}, "RPBE": {"°C": [100, 150, 200, 250, 300, 350, 400], "Mo in a cycle": [0, 0, 0, 0, 0, 0, 0], "Mo from the precursor alone": [0, 0, 0, 0, 0, 0, 0], "still_changing_in_the_last_cycle": "600 °C", "at_400_°C_where_the_cycles_give_no_growth": {"left_on_each_nm2": {"O*": 14}}}, "rev-vdW-DF2, if every adsorbate crowds every other": {"50 °C": "no growth of Mo, with solid C favoured", "75 to 100 °C": "no growth of Mo", "125 °C": "self-limited growth, with solid C favoured", "150 °C": "no growth of Mo", "175 to 650 °C": "no growth of Mo, with solid MoO2 favoured"}, "rev-vdW-DF2, if a metal atom can join or leave the film with one halogen, as at a kink": {"50 °C": "no growth of Mo", "75 to 650 °C": "no growth of Mo, with solid MoO2 favoured"}}, "one_simulated_cycle": {"about": "Cycle 100 of rev-vdW-DF2's simulation at 400 °C, on each nm². Only the largest amounts are given.", "doses": [{"dose": "MoF6", "gases_given_off_less_taken_up": {}, "left_after_its_purge": {"O*": 14}}, {"dose": "HCOOH", "gases_given_off_less_taken_up": {"HCOOH(g)": -0.026, "CO2(g)": 0.026, "H2(g)": 0.024}, "left_after_its_purge": {"O*": 14}}]}, "simulated_window_up_to_400_°C": {"rev-vdW-DF2": "none", "r²SCAN+rVV10": "none", "optB88-vdW": "none", "RPBE": "none", "agreement": "No functional has one.", "rev-vdW-DF2, if every adsorbate crowds every other": "none", "rev-vdW-DF2, if the steps whose tops weren't found have no barrier": "none", "rev-vdW-DF2, if a metal atom can join or leave the film with one halogen, as at a kink": "none"}}